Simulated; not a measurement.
{"formula": "Sr3CuNb2O9", "space_group": "C2/m", "property": "Bader charges", "method": {"name": "r²SCAN+U (U = 3 eV on Cu), with Bader's analysis of the density", "program": "our DFT code", "known_error": "In our tests on over 100 crystals, our DFT code's and VASP's mean charges of an element differed by 0.01 e in the median, and by about 0.3 e at most, in perchlorates, where our DFT code's match a calculation with all the electrons."}, "notes": ["Sites are numbered by element in the order of the structure's list, and are given only where an element's atoms differ by 0.05 e or more.", "A Bader charge is not an oxidation state: in a salt it's usually smaller, and in an alloy it also counts how the atoms share the space.", "Our own script averages the atoms' charges, and gives any maximum of the density on a bond between two like atoms of a non-metal or metalloid to those atoms.", "The remaining notes are on the crystal's structure and ground state.", "In our tests on ten oxides and oxychlorides of divalent Cu, the gap in r²SCAN with a U missed measured ones by 0.4 eV on average, and was from 1.0 too narrow to 0.4 too wide.", "r²SCAN+U can choose the wrong magnetic order, or give one to a crystal that really has none."], "values": {"mean_charges_e": {"Sr": 1.65, "Cu": 1.29, "Nb": 2.82, "O": -1.32}, "charges_of_unlike_sites_e": {"O1": -1.39, "O2": -1.37, "O3": -1.31, "O4": -1.28}, "mean_basin_volumes_Å3": {"Sr": 16.4, "Cu": 8.6, "Nb": 8.7, "O": 13.2}}, "structure": {"cell": {"a": 10.012, "b": 5.56, "c": 6.984, "beta": 93.34}, "sites": [["Sr", "2a", 0, 0, 0], ["Sr", "4i", 0.332, 0, 0.6707], ["Cu", "2c", 0, 0, 0.5], ["Nb", "4i", 0.3419, 0, 0.1803], ["O", "2b", 0, 0.5, 0], ["O", "4e", 0.25, 0.25, 0], ["O", "4i", 0.1974, 0, 0.3429], ["O", "8j", 0.0645, 0.247, 0.6826]], "relaxed_in": "r²SCAN+U (U = 3 eV on Cu)", "starting_structure": "a calculated one from the Materials Project"}, "ground_state": {"method": "r²SCAN+U", "program": "our DFT code", "energy_above_hull_meV_per_atom": 8, "magnetic_order": "antiferromagnetic"}, "run_times": {"this_property": ["Our DFT code, r²SCAN+U single point with Bader charges (30 atoms, 120 k-points, spin-polarised): 99 s on 16 vCPUs (AMD EPYC)."]}}